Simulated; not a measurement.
{"formula": "KLiSb2Cl8", "space_group": "P-1", "property": "electric field gradients and quadrupole couplings", "method": {"name": "r²SCAN+rVV10", "program": "dft", "known_error": "In our tests on 74 crystals, 83 quadrupole couplings of various elements lay typically 10% from the measured ones, and within 25% four times in five, though small ones can be far off."}, "notes": ["The gradients are for atoms at rest. Vzz is the tensor's principal value of largest size. A coupling is the size of eQVzz/h, for the isotope's tabulated quadrupole moment Q (Stone, IAEA, INDC(NDS)-0833, 2021). A site's number counts its element's sites in the structure's order.", "Spin–orbit coupling is left out, which can move the gradients at and beside Sb. In our tests it moved some heavy elements' by next to nothing, and Bi's in Bi₂Se₃ by over half.", "The remaining notes are on the crystal's structure and ground state.", "The gap of a halide in r²SCAN+rVV10 is typically 25 to 35% too narrow, by our tests."], "structure": {"cell": {"a": 5.96, "b": 6.43, "c": 8.876, "alpha": 92.75, "beta": 91.57, "gamma": 85.57}, "sites": [["K", "1a", 0, 0, 0], ["Li", "1b", 0, 0, 0.5], ["Sb", "2i", 0.496, 0.4943, 0.7346], ["Cl", "2i", 0.2078, 0.8226, 0.7083], ["Cl", "2i", 0.2708, 0.8594, 0.281], ["Cl", "2i", 0.2647, 0.3447, 0.535], ["Cl", "2i", 0.2605, 0.3814, 0.9312]], "relaxed_in": "r²SCAN+rVV10", "starting_structure": "a calculated one from the Alexandria database"}, "values": {"sites": {"K": {"Vzz_1e21_V_per_m2": -2.23, "asymmetry": 0.25, "isotope": "39K", "quadrupole_coupling_size_MHz": 3.25, "highest_NQR_line_MHz": 1.64}, "Li": {"Vzz_1e21_V_per_m2": 0.117, "asymmetry": 0.77, "isotope": "7Li", "quadrupole_coupling_size_MHz": 0.113, "highest_NQR_line_MHz": 0.062}, "Sb": {"Vzz_1e21_V_per_m2": -15.6, "asymmetry": 0.63, "isotope": "121Sb", "quadrupole_coupling_size_MHz": 205, "highest_NQR_line_MHz": 57.6}, "Cl1": {"Vzz_1e21_V_per_m2": 11.6, "asymmetry": 0.3, "Vzz_axis": "towards a neighbouring Sb", "isotope": "35Cl", "quadrupole_coupling_size_MHz": 22.9, "highest_NQR_line_MHz": 11.6}, "Cl2": {"Vzz_1e21_V_per_m2": 12.8, "asymmetry": 0.34, "Vzz_axis": "towards a neighbouring Sb", "isotope": "35Cl", "quadrupole_coupling_size_MHz": 25.3, "highest_NQR_line_MHz": 12.9}, "Cl3": {"Vzz_1e21_V_per_m2": 19.0, "asymmetry": 0.56, "Vzz_axis": "towards a neighbouring Sb", "isotope": "35Cl", "quadrupole_coupling_size_MHz": 37.5, "highest_NQR_line_MHz": 19.7}, "Cl4": {"Vzz_1e21_V_per_m2": 17.7, "asymmetry": 0.13, "Vzz_axis": "towards a neighbouring Sb", "isotope": "35Cl", "quadrupole_coupling_size_MHz": 35.0, "highest_NQR_line_MHz": 17.6}}}, "ground_state": {"method": "r²SCAN+rVV10", "program": "dft", "energy_above_hull_meV_per_atom": 58, "magnetic_order": "none"}, "notes_on_the_results": {"notes": ["By Löwdin's projections, Cl2's p orbital along the axis of Vzz holds 1.68 electrons, and the two across it 1.94 each on average; Cl3's p orbital along the axis of Vzz holds 1.57 electrons, and the two across it 1.91 each on average; Cl4's p orbital along the axis of Vzz holds 1.59 electrons, and the two across it 1.93 each on average. These counts move charge from anions to cations, so they compare only between sites with like neighbours, and to about 0.03 electron. In our tests such counts followed large changes of a gradient, but not always those of about 10%."]}, "run_times": {"this_property": ["r²SCAN+rVV10 single point with electric field gradients (12 atoms, 120 k-points): 15 s on 16 vCPUs (Intel Xeon).", "r²SCAN+rVV10 single point (12 atoms, 120 k-points): 19 s on 16 vCPUs (Intel Xeon).", "Together these used 9.1 vCPU-minutes."]}}